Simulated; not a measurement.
{"formula": "Mg2Ge3O8", "space_group": "C2/m", "property": "surface energy and band edges", "of": {"face": "(1 1 1)", "termination": "O, with GeO at 0.75 Å beneath it as cut"}, "method": {"name": "r²SCAN on a slab, with HSE06 for the band edges that are marked so", "program": "dft", "known_error": "In our tests on ten faces, ionisation energies were on average 0.4 eV off in HSE06 and 0.8 in r²SCAN, and up to 1.1 and 1.7 too low (MgO), and seven faces' affinities 0.3 and 0.4 eV off on average, and up to 0.9 and 1.2; the surface energy is untested."}, "notes": ["The band edges are the crystal's own, and leave out the face's states in the gap.", "The cut parts a slightly buckled plane of atoms, and a face that ends in the whole plane can have very different values.", "The cut breaks 9.7 Ge–O (1.92 to 1.96 Å) and 4.8 Mg–O (2.05 Å) bonds per nm², for the two new faces together.", "The slab is bare and stoichiometric. A learned potential (PET-OMat) chose its cut and starting positions, from which r²SCAN relaxed it, with its middle held. A reconstruction may have been missed.", "The remaining notes are on the crystal's structure and ground state.", "The gap in r²SCAN is typically 20 to 30% too narrow, by our tests."], "values": {"surface_energy_J_per_m2": 1.03, "ionisation_energy_eV": 7.99, "electron_affinity_eV": 3.83, "ionisation_energy_hse06_eV": 8.82, "electron_affinity_hse06_eV": 3.5, "gap_at_face_eV": 3.68, "filled_surface_states_above_valence_top_eV": 0.48, "tensile_surface_stress_averaged_over_directions_N_per_m": -0.4, "outer_atoms_move_out_from_slab_middle_A": {"O": -0.05}}, "structure": {"cell": {"a": 9.912, "b": 5.691, "c": 4.882, "beta": 102.67}, "sites": [["Mg", "4i", 0.2874, 0, 0.8953], ["Ge", "2a", 0, 0, 0], ["Ge", "4h", 0, 0.2603, 0.5], ["O", "4i", 0.0999, 0, 0.3728], ["O", "4i", 0.3946, 0, 0.5992], ["O", "8j", 0.1135, 0.2262, 0.8697]], "relaxed_in": "r²SCAN", "starting_structure": "a calculated one from the Alexandria database", "slab": {"atoms": 78, "thickness_A": 19.5, "surface_cell": {"a": 5.71, "b": 7.5, "gamma": 104.7}}}, "ground_state": {"method": "r²SCAN", "program": "dft", "energy_above_hull_meV_per_atom": 37, "magnetic_order": "none"}, "run_times": {"this_property": ["The learned potential PET-OMat, first guess at the structure, which DFT may not use (13 atoms): 9 s on 4 vCPUs (Intel Xeon).", "The learned potential PET-OMat, screening and relaxations of candidate slabs, 3 runs (at most 128 atoms): from 2.2 min (1 face) to 7.9 min (14 faces) on 16 vCPUs (AMD EPYC), summing to 13 min.", "r²SCAN relaxation in a fixed cell, 2 runs (cell with vacuum): 16 s (39 atoms, 12 k-points, 4 steps) and 71 s (52 atoms, 9 k-points, 6 steps) on 4 vCPUs.", "r²SCAN single point, 4 runs: from 7 s (13 atoms, 96 k-points) to 52 s (52 atoms, 12 k-points, cell with vacuum) on 4 vCPUs, summing to 85 s.", "r²SCAN relaxation in a fixed cell, 4 runs (cell with vacuum): from 16 s (39 atoms, 12 k-points, 5 steps) to 37 s (78 atoms, 9 k-points, 5 steps) on 16 vCPUs (AMD EPYC), summing to 96 s.", "r²SCAN single point, 5 runs (cell with vacuum): from 10 s (52 atoms, 6 k-points) to 33 s (78 atoms, 12 k-points) on 16 vCPUs (AMD EPYC), summing to 2.0 min.", "r²SCAN single point, 3 runs: from 13 s (13 atoms, 100 k-points) to 20 s (39 atoms, 9 k-points, cell with vacuum) on 4 vCPUs (AMD EPYC), summing to 48 s.", "r²SCAN single point with band energies, 3 runs (cell with vacuum): from 48 s (65 atoms, 20 k-points, bands at 28 k-points) to 64 s (78 atoms, 12 k-points, bands at 29 k-points) on 16 vCPUs (AMD EPYC), summing to 2.8 min.", "r²SCAN single point with band energies, 2 runs (13 atoms, bands at 1 k-point): 7 s (48 k-points) and 7 s (50 k-points) on 4 vCPUs (AMD EPYC).", "HSE06 single point with band energies (13 atoms, 48 k-points, bands at 1 k-point): 11 s on 16 vCPUs (AMD EPYC).", "HSE06 single point, 3 runs (cell with vacuum): from 28 s (39 atoms, 9 k-points) to 74 s (52 atoms, 6 k-points) on 16 vCPUs (AMD EPYC), summing to 2.5 min.", "Together these used 6.2 vCPU-hours.", "These runs were for 3 cuts of its faces together."]}}